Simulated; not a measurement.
{"formula": "Ba3Ag2Ga2", "space_group": "C2/m", "property": "relaxed structure and formation energy", "method": {"name": "r²SCAN", "program": "dft", "known_error": "On alloys and other crystals with few anions or none in our tests, it missed measured formation enthalpies by 0.05 eV per atom and volumes by 1.5% on average. Its competing phases and elements may have used any of our builds. Put on one zero, their energies agreed within 0.13 meV per atom in nine of ten, but about one magnetic run in fifty ended in another state."}, "notes": ["A learned potential took the relaxation's first steps, and DFT finished it. No distortion of lower symmetry was looked for, except any that an order of spins or orbitals brings, so the crystal may be unstable against one.", "The hull is built from a list of measured and predicted phases of these elements, in the same method. Most of those were relaxed by a learned potential and then loosely by DFT, which in a few left the potential's cell as it was.", "In our tests the cohesive energies of 22 transition metals missed by 0.4 eV per atom on average, and a compound carries its elements' errors in proportion.", "The states at the Fermi level are averaged over about 0.1 eV.", "A label such as Ba1 counts that element's sites, in the structure's order.", "The formation energy is relative to bcc Ba, fcc Ag and α-Ga.", "Our list of phases has no other structure of this formula, so none was compared."], "structure": {"cell": {"a": 12.538, "b": 4.463, "c": 9.02, "beta": 112.38}, "sites": [["Ba", "2a", 0, 0, 0], ["Ba", "4i", 0.1795, 0, 0.6439], ["Ag", "4i", 0.4871, 0, 0.6707], ["Ga", "4i", 0.2994, 0, 0.0556]], "relaxed_in": "r²SCAN", "before_relaxation": {"source": "a calculated one from the Alexandria database", "space_group": "C2/m", "cell": {"a": 12.597, "b": 4.512, "c": 9.083, "beta": 112.68}, "sites": [["Ba", "2a", 0, 0, 0], ["Ba", "4i", 0.1801, 0, 0.6442], ["Ag", "4i", 0.4835, 0, 0.6709], ["Ga", "4i", 0.3016, 0, 0.0553]]}}, "values": {"formation_energy_eV_per_atom": -0.35, "energy_above_hull_meV_per_atom": 53, "cohesive_energy_eV_per_atom": 2.85, "band_gap_eV": 0.0, "states_at_fermi_level_per_eV_per_atom": 0.84, "unenhanced_sommerfeld_coefficient_mJ_per_K2_per_mol_of_atoms": 1.97, "density_g_per_cm3": 5.46, "volume_Å3_per_atom": 33.33, "magnetic_order": "none", "dimensions_of_bonding": 3, "is_polar": false, "nearest_neighbours_Å": {"Ga–Ga": 2.56, "Ag–Ga": 2.87, "Ba–Ag": 3.36, "Ba–Ga": 3.44}, "neighbours": {"Ba1": "6 Ga (4 at 3.54 and 2 at 3.59 Å) and 4 Ag at 3.67 Å", "Ba2": "5 Ag (2 at 3.36, 2 at 3.59 and 1 at 3.77 Å), 3 Ga at 3.44 Å and 3 Ba (1 at 4.25 and 2 at 4.28 Å)", "Ag": "1 Ga at 2.87 Å, 1 Ag at 3.22 Å and 7 Ba at 3.36 to 3.77 Å", "Ga": "2 Ga at 2.56 Å (121° apart), 1 Ag at 2.87 Å and 6 Ba (3 at 3.44, 2 at 3.54 and 1 at 3.59 Å)"}, "lowest_mixture_of_other_formulas": [{"formula": "Ba5Ga6", "space_group": "P6_3/mcm", "share_of_atoms": 0.524, "formation_energy_eV_per_atom": -0.515, "structure_is_from": "the Materials Project"}, {"formula": "BaAg2", "space_group": "P6/mmm", "share_of_atoms": 0.286, "formation_energy_eV_per_atom": -0.291, "structure_is_from": "the Materials Project"}, {"formula": "BaAg", "space_group": "Pnma", "share_of_atoms": 0.191, "formation_energy_eV_per_atom": -0.267, "structure_is_from": "the Materials Project"}], "energy_above_that_mixture_meV_per_atom": 53}, "notes_on_the_results": {"notes": ["The BaAg₂ in the mixture lies 7 meV per atom below a measured form, which is in space group Imma (COD 2009180).", "No lower state came from starting with parallel or opposed spins. The first, coarse run had moments, which died in the relaxation."]}, "run_times": {"relaxation_and_ground_state": ["The learned potential PET-MAD, first guess at the structure, which DFT may not use (7 atoms): 12 s on 4 vCPUs (AMD EPYC).", "r²SCAN single point, 7 runs (7 atoms): from 11 s (144 k-points, light settings) to 31 s (144 k-points, spin-polarised, light settings) on 4 vCPUs (AMD EPYC), summing to 2.3 min.", "r²SCAN single point, 4 runs: from 11 s (7 atoms, 450 k-points) to 20 s (14 atoms, 90 k-points, spin-polarised, light settings) on 16 vCPUs (AMD EPYC), summing to 59 s.", "r²SCAN relaxation, 2 runs (7 atoms, 189 k-points, spin-polarised, 5 steps): 22 to 29 s each on 16 vCPUs (AMD EPYC).", "r²SCAN single point with band energies (7 atoms, 240 k-points, bands at 282 k-points): 14 s on 16 vCPUs (AMD EPYC).", "Together these used 43 vCPU-minutes."]}}